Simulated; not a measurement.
{"formula": "La2Ni3SnGe4", "space_group": "P-4m2", "property": "band gap", "method": {"name": "HSE06, without phonons or spin–orbit coupling", "program": "dft", "known_error": "In our tests HSE06 closed several narrow gaps, of up to 0.3 eV, and an optical one of 0.75 eV. A zero can also be false where the real crystal has a lower symmetry."}, "structure": {"cell": {"a": 4.236, "c": 10.318}, "sites": [["La", "2g", 0, 0.5, 0.2686], ["Ni", "1a", 0, 0, 0], ["Ni", "2g", 0, 0.5, 0.6127], ["Sn", "1b", 0.5, 0.5, 0], ["Ge", "1c", 0.5, 0.5, 0.5], ["Ge", "1d", 0, 0, 0.5], ["Ge", "2g", 0, 0.5, 0.8407]], "relaxed_in": "r²SCAN", "starting_structure": "a calculated one from the Alexandria database"}, "values": {"band_gap_eV": 0.0, "band_gap_with_spin_orbit_eV": null}, "ground_state": {"method": "r²SCAN", "program": "dft", "energy_above_hull_meV_per_atom": 77, "band_gap_eV": 0.0, "band_gap_with_spin_orbit_eV": 0.0, "magnetic_order": "none"}, "notes_on_the_results": {"notes": ["HSE06 with spin–orbit coupling wasn't run, since so plain a metal would have no gap with it either."]}, "run_times": {"this_property": ["HSE06 single point with band energies (10 atoms, 147 k-points, bands at 8 k-points): 54 s on 16 vCPUs (AMD EPYC)."]}}